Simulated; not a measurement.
{"formula": "RbCuTiSeS2", "space_group": "P2_1/m", "property": "spin–orbit splittings at the band edges", "method": {"name": "r²SCAN with spin–orbit coupling", "program": "dft", "known_error": "In our tests on 11 semiconductors with no atom heavier than tellurium, r²SCAN's split-off energies were typically 5% under the measured ones (in Carrier and Wei, arXiv:cond-mat/0403409), while its gaps are usually too narrow, and its spin splittings have had only one test against measurement (Sakano et al., arXiv:1205.3005)."}, "notes": ["The bands, and so the gap, were made self-consistent with spin–orbit coupling, with no atom moved.", "The crystal has an inversion, which with time reversal keeps every level twofold, so no band's spins are split.", "Coordinates of k are in the reciprocal axes of the conventional cell.", "The remaining notes are on the crystal's structure and ground state.", "r²SCAN puts Cu's and Ag's filled d levels too high, so such a compound's gap is typically 0.6 to 1.1 eV too narrow, and can close."], "structure": {"cell": {"a": 8.827, "b": 3.692, "c": 9.289, "beta": 114.2}, "sites": [["Rb", "2e", 0.2161, 0.25, 0.2549], ["Cu", "2e", 0.0821, 0.25, 0.6038], ["Ti", "2e", 0.6941, 0.25, 0.1685], ["Se", "2e", 0.5243, 0.25, 0.8538], ["S", "2e", 0.1365, 0.25, 0.8628], ["S", "2e", 0.7884, 0.25, 0.4463]], "relaxed_in": "r²SCAN", "starting_structure": "a calculated one from the Open Quantum Materials Database"}, "values": {"r²SCAN_gap_without_the_coupling_eV": 0.4, "r²SCAN_gap_with_the_coupling_eV": 0.39, "valence_top_at": "Γ", "conduction_bottom_at": "zone-boundary point k = (0, 0, 0.5)", "valence_spin_splitting_meV": 0, "valence_spin_splitting_coefficient_α_eV_Å": 0, "conduction_spin_splitting_meV": 0, "conduction_spin_splitting_coefficient_α_eV_Å": 0}, "ground_state": {"method": "r²SCAN", "program": "dft", "energy_above_hull_meV_per_atom": 21, "magnetic_order": "none"}, "notes_on_the_results": {"notes": ["Without the coupling, neither edge is a threefold level that lies clear of the other bands, so no split-off energy is given."]}, "run_times": {"this_property": ["r²SCAN+SOC single point with band energies (12 atoms, 60 k-points, with a search for the band edges over many further k-points): 31 s on 16 vCPUs (Intel Xeon)."]}}